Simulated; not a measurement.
{"formula": "CaAgScS3", "space_group": "P2_1/m", "property": "point defect", "of": {"defect": "interstitial H"}, "method": {"name": "HSE06 supercell at one k-point, with the atoms held where r²SCAN left them after a search in PBEsol, and corrected for its size", "program": "VASP 6.6.1, with our DFT code for the band gap and the permittivities, and pydefect 0.10.1 for the correction", "known_error": "Hydrogen's levels were 0.09 eV from measured ones on average in eight semiconductors."}, "notes": ["Charges from +1 to −1 were calculated, in a supercell of 48 atoms whose images lie 10.0 Å apart. There, at one mean-value k-point, away from Γ, VASP relaxed twelve defect structures with PBEsol, and then, with r²SCAN, the best at each charge that the defect held. A relaxation stops, often at its first step in the second functional, once it is predicted to gain under 4 meV more in the first or 8 meV in the second, and that gain is counted. One that runs out of steps may have up to 50 meV left. The size correction (after Kumagai and Oba) uses a static permittivity of 16 to 30 by axis.", "Only its likeliest places were calculated, so a lower one may have been missed. Only the nearest neighbours are listed, so longer bonds may be left out.", "The remaining notes are on the crystal's structure and ground state.", "r²SCAN puts Cu's and Ag's filled d levels too high, so such a compound's gap is typically 0.6 to 1.1 eV too narrow, and can close."], "structure": {"cell": {"a": 7.275, "b": 3.821, "c": 9.247, "beta": 106.5}, "sites": [["Ag", "2e", 0.112, 0.25, 0.0909], ["Ca", "2e", 0.26, 0.25, 0.7899], ["Sc", "2e", 0.6886, 0.25, 0.6536], ["S", "2e", 0.0659, 0.25, 0.3445], ["S", "2e", 0.567, 0.25, 0.3654], ["S", "2e", 0.6905, 0.25, 0.9583]], "relaxed_in": "r²SCAN", "starting_structure": "a calculated one from the Open Quantum Materials Database"}, "values": {"host_band_gap_eV": 1.56, "stable_charges": [1, -1], "transition_levels": [{"charges": "+1/-1", "above_valence_band_eV": 1.31, "below_conduction_band_eV": 0.25}]}, "ground_state": {"method": "r²SCAN", "program": "our DFT code", "energy_above_hull_meV_per_atom": 80, "magnetic_order": "none"}, "notes_on_the_results": {"notes": ["VASP then ran HSE06 on three of the defect's structures and on the perfect cell, with the atoms held. Those are the states that were stable in r²SCAN or might become so, and the hybrid hasn't tested any other charge. The valence-band top is the perfect cell's highest level, moved by r²SCAN's step from its k-point to the true top, and the gap of 1.6 eV is HSE06's by our DFT code.", "As the Fermi level rises through the gap, the defect's charge goes from +1 to −1. (+1/−1) lies 1.31 eV above the valence-band top and 0.25 eV below the conduction-band bottom. It takes more than one electron at once (negative U), and there the charge 0 lies 0.23 eV higher by a hydrogen-like estimate.", "Counting from the valence-band top, the study from r²SCAN's energies, in the same gap, has (+1/−1) at 1.14 eV.", "At a charge of +1, it has 1 S at 1.38 Å, and one Ag atom has moved 1.8 Å away from it. At a charge of −1, it has 3 Ag at 1.82 to 2.09 Å and 1 Ca at 2.22 Å."]}, "run_times": {"this_property": ["Our DFT code, r²SCAN single point (12 atoms, 36 k-points): 8 s on 4 vCPUs (AMD EPYC).", "Our DFT code, HSE06 single point with band energies (12 atoms, 70 k-points, bands at 2 k-points): 2.1 min on 16 vCPUs (AMD EPYC).", "Our DFT code, r²SCAN single point with band energies (12 atoms, 80 k-points, bands at 4 k-points): 8 s on 4 vCPUs (AMD EPYC).", "Our DFT code, r²SCAN DFPT Γ-point phonons, permittivity and Born charges with their ground state (12 atoms, 96 k-points, further k-points of its own for the field's response): 1.7 min on 16 vCPUs (AMD EPYC).", "pydefect, finite-size charge corrections, 14 runs: 2 to 3 s each on 4 vCPUs (AMD EPYC), summing to 32 s.", "Its runs, timed or not, include those on the perfect crystal, and the semilocal search for the defect's structures."]}}